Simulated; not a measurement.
{"formula": "C20H10N4O2", "space_group": "P-1", "property": "refractive index and optical absorption", "method": {"name": "r²SCAN+rVV10 by independent particles, moved to HSE06's gap, without excitons, local fields, phonons or spin–orbit coupling", "program": "dft", "known_error": "In our tests on three crystals of molecules or rare-gas atoms the refractive index was 6 to 9% too high, partly because their relaxed cells are denser than the measured ones."}, "notes": ["Local fields, which are strong in a molecule or a molecular ion, would lower the index most along its bonds, and can halve the birefringence, though they hardly changed a carbonate's.", "The onsets rest on HSE06's gap, which is too narrow in such crystals, and leave out excitons, which lower a real edge and so take back much of that error, or reverse it. In our two tests, that gap lay 0.3 and 0.4 eV above the measured edge of absorption.", "Coordinates of k are in the reciprocal axes of the conventional cell."], "caution": "The crystal's structure or ground state is in some doubt; see the notes after the results.", "structure": {"cell": {"a": 3.645, "b": 6.622, "c": 14.704, "alpha": 91.37, "beta": 97.24, "gamma": 94.98}, "sites": [["C", "2i", -0.0158, 0.0622, 0.1779], ["C", "2i", 0.0064, 0.3004, 0.3065], ["C", "2i", 0.0448, 0.6553, 0.5996], ["C", "2i", 0.0752, 0.8965, 0.7327], ["C", "2i", 0.0563, 0.5181, 0.456], ["C", "2i", 0.1189, 0.2148, 0.1247], ["C", "2i", 0.1416, 0.4559, 0.2533], ["C", "2i", 0.1929, 0.4124, 0.1628], ["C", "2i", 0.2371, 0.7213, 0.4587], ["C", "2i", 0.3207, 0.5716, 0.1081], ["H", "2i", 0.0788, 0.0897, 0.8518], ["H", "2i", 0.1821, 1.0188, 0.693], ["H", "2i", 0.1683, 0.1841, 0.0549], ["H", "2i", 0.2074, 0.6088, 0.2826], ["H", "2i", 0.345, 0.9357, 0.5701], ["O", "2i", 0.3884, 0.8216, 0.4015], ["N", "2i", 0.2135, 0.7966, 0.5473], ["N", "2i", 0.4214, 0.7019, 0.0637]], "relaxed_in": "r²SCAN+rVV10", "starting_structure": "a measured one from the Crystallography Open Database"}, "values": {"refractive_index_at_long_wavelengths": 2.08, "electronic_permittivity": 4.49, "refractive_index_at_589_nm": 2.57, "refractive_index_at_589_nm_by_polarisation": {"at 24° from a": 1.62, "at 42° from b": 2.31, "at 36° from c": 3.7}, "birefringence_at_long_wavelengths": 0.901, "birefringence_at_589_nm": 2.08, "abbe_number": null, "onset_of_direct_absorption_at_1_per_μm_eV": 1.84, "onset_above_band_gap_eV": 0.01, "onset_of_direct_absorption_at_10_per_μm_eV": 2.09, "direct_absorption_at_589_nm_per_μm": 10, "efficiency_of_an_ideal_solar_cell_0.5_μm_thick_by_direct_absorption_percent": 18.3}, "ground_state": {"method": "r²SCAN+rVV10", "program": "dft", "energy_above_hull_meV_per_atom": 253, "magnetic_order": "none"}, "notes_on_the_results": {"notes": ["Every transition is moved up by 0.51 eV, which makes the least direct gap 1.84 eV, as in HSE06. That is also its band gap, to within 0.02 eV.", "The transition across r²SCAN+rVV10's least direct gap, at the zone-boundary point k = (0.5, 0, −0.5), is weak: its Kane energy 2|p|²/m is 0.66 eV, as a mean over polarisations. The first transition at that point whose mean Kane energy is 1 eV or more lies 2.32 eV higher.", "Some polarisation reaches 1 per μm at 1.84 eV, and each has done so by 3.17 eV. But they don't all reach it at once until 3.39 eV.", "Up to 9 eV, the mean ε₂, smoothed by 0.1 eV, has 5 peaks, of which the lowest in energy and the most prominent are 6.7 at 2.3 eV, 3.6 at 3.9 eV, 7.3 at 5.1 eV and 2.7 at 6.6 eV.", "Light of 589 nm lies above the direct gap, so the index there is the real part of a complex one, which we haven't tested and which can change fast with the wavelength. The mean index doesn't rise from 656 nm to 486, where it is 2.70 and 1.33, so it has no Abbe number.", "The mean indices, the absorption, its onsets and the efficiency are from n and k averaged over the three principal polarisations, whose permittivities are the eigenvalues of the complex tensor. The electronic permittivity is the mean of those eigenvalues in the static limit, and so needn't be the mean index squared. At 589 nm the three polarisations have indices of 1.64, 2.42 and 3.66, and coefficients 4πk/λ of 0.44, 1.8 and 28 per μm. The principal polarisations aren't all linear here, so their indices differ from those of linear ones, which give the birefringence. The onsets that are given for single polarisations are for linear ones, which needn't be these. Where the polarisations differ much, a real film or powder can be far from their mean, depending on its grains' size and orientation.", "Sunlight (AM1.5G) offers 18.7 mA/cm² above the band gap of 1.83 eV, of which a film 500 nm thick on a mirror, with no reflection at its front, absorbs 13.0. With only the radiative loss of a perfect absorber with that gap, a film's efficiency would be 18.3%.", "At photon energies where a polarisation has a negative ε₁ and an ε₂ under 0.05, it reflects light and hardly absorbs it, so its k counts as zero in the absorption, the onsets and the efficiency. That holds for a uniform film, and for these smeared lines, which have no far tails. Lines with tails could absorb much of that light, and so could a film of very fine grains, unless all three ε₁ are negative. Counting that k would raise the efficiency from 18.3 to 23.2%.", "The remaining notes are on the crystal's structure and ground state.", "Its volume ends 5% smaller than in the measured structure from which it began. The calculation leaves out thermal and zero-point expansion.", "In our tests on crystals of molecules, so narrow a gap in r²SCAN+rVV10 was typically 25 to 40% narrower than HSE06's, which may itself be too narrow."]}, "run_times": {"this_property": ["HSE06 single point with band energies (36 atoms, 48 k-points, bands at 4 k-points): 24 s on 32 vCPUs (AMD EPYC).", "r²SCAN+rVV10 single point with independent-particle optics (36 atoms, 48 k-points, 12-point k-mesh for the optics, 147 bands, k·p interpolation between the k-points): 18 s on 16 vCPUs (AMD EPYC).", "r²SCAN+rVV10 single point with independent-particle optics (36 atoms, 48 k-points, 1 k-point for the optics, 44 empty bands): 20 s on 16 vCPUs (AMD EPYC).", "Together these used 23 vCPU-minutes."]}}